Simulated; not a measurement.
{"material": "Ti₃Au on diamond(001)", "family": "contacts to diamond", "design": {"semiconductor": "diamond", "face": "(001)", "contact": "Ti3Au", "termination": null}, "name": "Ti₃Au on diamond(001)", "semiconductor": "diamond", "semiconductor_face": "(001)", "contact": "Ti3Au", "contact_structure": "relaxed from COD 1510314", "contact_space_group": "Pm-3n", "spin": "none, so any magnetic order is left out", "terminating_element": null, "segregated_element": null, "method": "Periodic cells of alternating semiconductor and contact, each with two interfaces and its own orientation of the contact, which takes the strain. The learned potential PET-MAD chose each cell's endings and arrangement. Our DFT code then relaxed all but the semiconductor's middle in r²SCAN (PAW, 480 eV). A barrier joins r²SCAN's Fermi level to the bulk's HSE06 band edges through the electrostatic potential in that middle, with spin–orbit coupling in the valence edge. It and the interface energy are means of the cell's two interfaces. The interface energy is against the bulk semiconductor and the strained contact, whose strain energy is the learned potential's, at the chemical potentials given, which are in the middle of any range that is left free, and against the pure element for any added atoms. That with no reservoir has each cell at the potentials that favour it least, of those that the two crystals allow. A relaxation has settled once its forces are under 0.12 eV/Å and the next step promises under 0.03 eV, or once they are under 0.35 eV/Å and two steps have gained under 0.03 eV.", "check_against_measurements": {"summary": "This method failed its comparison with measurements on such contacts. Against published hole barriers of 38 contacts on bare or terminated diamond, it was 0.62 eV off (root mean square), and 0.31 eV too high on average. The difference between two contacts or terminations was 0.66 eV off, which ties with the 0.67 eV of predicting none. Compounds and interface energies are unchecked. That comparison came before terminated faces were made to keep their order, and a rerun of most of those cases was no better. The calculated gap is 5.30 eV, against a measured 5.47 (as quoted by Baumann and Nemanich, Journal of Applied Physics 83, 2072, 1998). So these values are this method's, and aren't known to be a real contact's.", "properties": {}}, "notes": ["with one cell, the barrier is that of the arrangement found, and another search could give a different one", "every interface is clean and at 0 K; the search lets the outer 3 to 4 Å of each crystal mix, which for a reactive metal can take up most or all of the contact, as that may be only 11 Å thick", "the search is short and can miss the lowest arrangement, and the barriers have no image lowering or band bending", "the k-mesh is shifted to leave out the zone's centre, so states at a band's very edge aren't sampled; a negative barrier means that the Fermi level lies in the band, and its size is rough", "VASP supplied the band edges' small steps from the k-mesh to the true extrema, and the spin–orbit shift"], "electron_barrier_eV": 3.93, "hole_barrier_eV": 1.37, "hse06_band_gap_eV": 5.3, "interface_energy_J_per_m2": 2.71, "interface_energy_with_no_reservoir_J_per_m2": 2.79, "values_are": "means over the cells", "cells_without_a_result": 0, "barrier_standard_error_eV": 0.14, "barrier_standard_error_is": "from the 0.14 eV by which such a contact's cells usually scatter", "chemical_potentials_against_the_elements_eV": {"C": 0.0, "Ti": -0.27, "Au": -0.8}, "cells": [{"contact_face": "(100)", "contact_strains_percent": [-0.9, -0.9], "area_angstrom2": 25.4, "formula": "C88Au5Ti16", "electron_barrier_eV": 3.93, "hole_barrier_eV": 1.37, "interface_energy_J_per_m2": 2.71, "k_mesh": [6, 6, 1], "largest_force_eV_per_angstrom": 0.235, "relaxation_settled": true, "thickest_mixed_layer_angstrom": 0.0, "contact_atoms": 21, "contact_atoms_over_3.6_angstrom_from_the_semiconductors": 13, "structure_from_the_learned_potential": {"lattice_angstrom": [[5.035, 0.0, 0.0], [0.0, 5.035, 0.0], [-0.007, 1.265, 33.236]], "species": ["Ti", "Au", "Ti", "Ti", "Ti", "C", "C", "C", "C", "C", "C", "C", "C", "C", "C", "C", "C", "C", "C", "C", "C", "C", "C", "C", "C", "C", "C", "C", "C", "C", "C", "C", "C", "C", "C", "C", "C", "C", "C", "C", "C", "C", "C", "C", "C", "C", "C", "C", "C", "C", "C", "C", "C", "C", "C", "C", "C", "C", "C", "C", "C", "C", "C", "C", "C", "C", "C", "C", "C", "C", "C", "C", "C", "C", "C", "C", "C", "C", "C", "C", "C", "C", "C", "C", "C", "C", "C", "C", "C", "C", "C", "C", "C", "Ti", "Ti", "Ti", "Au", "Ti", "Ti", "Ti", "Au", "Ti", "Au", "Ti", "Ti", "Ti", "Ti", "Ti", "Au"], "cartesian_positions_angstrom": [[5.038, 5.027, -12.412], [5.033, 2.509, -11.213], [2.517, 3.798, -10.909], [2.515, 1.228, -10.913], [5.035, 5.027, -9.822], [1.661, 3.773, -8.852], [3.367, 1.246, -8.857], [3.372, 3.779, -8.851], [1.658, 1.251, -8.857], [1.347, 2.511, -8.043], [3.685, 2.51, -8.049], [3.681, 5.035, -7.997], [1.357, -0.004, -7.995], [-0.004, 2.506, -7.219], [5.032, -0.01, -7.172], [2.517, 2.515, -7.043], [2.524, -0.002, -7.01], [-0.004, 3.754, -6.275], [5.031, 1.258, -6.271], [2.518, 3.767, -6.173], [2.521, 1.265, -6.171], [1.248, 1.257, -5.332], [3.786, 3.768, -5.331], [1.245, 3.77, -5.336], [3.788, 1.265, -5.331], [3.788, 5.034, -4.458], [1.247, -0.007, -4.445], [3.79, 2.514, -4.445], [1.247, 2.517, -4.443], [2.518, 2.518, -3.561], [2.518, 0.0, -3.561], [0.0, 2.518, -3.561], [0.0, 0.0, -3.561], [2.518, 3.777, -2.67], [2.518, 1.259, -2.67], [0.0, 3.777, -2.67], [0.0, 1.259, -2.67], [3.777, 1.259, -1.78], [3.777, 3.777, -1.78], [1.259, 1.259, -1.78], [1.259, 3.777, -1.78], [3.777, 2.518, -0.89], [3.777, 5.036, -0.89], [1.259, 2.518, -0.89], [1.259, 5.036, -0.89], [0.0, 0.0, 0.0], [0.0, 2.518, 0.0], [2.518, 0.0, 0.0], [2.518, 2.518, 0.0], [0.0, 1.259, 0.89], [0.0, 3.777, 0.89], [2.518, 1.259, 0.89], [2.518, 3.777, 0.89], [1.259, 3.777, 1.78], [1.259, 1.259, 1.78], [3.777, 3.777, 1.78], [3.777, 1.259, 1.78], [1.259, 0.0, 2.67], [1.259, 2.518, 2.67], [3.777, 0.0, 2.67], [3.777, 2.518, 2.67], [2.518, 2.518, 3.561], [2.518, 0.0, 3.561], [5.036, 2.518, 3.561], [5.036, 0.0, 3.561], [0.001, 3.778, 4.44], [-0.006, 1.259, 4.441], [2.518, 3.775, 4.456], [2.513, 1.258, 4.456], [3.792, 3.78, 5.334], [3.787, 1.263, 5.339], [1.244, 3.78, 5.337], [1.238, 1.26, 5.335], [3.789, 5.032, 6.22], [3.79, 2.525, 6.224], [1.24, 2.524, 6.222], [1.241, 5.037, 6.224], [2.512, 2.529, 7.058], [2.518, 5.037, 7.058], [5.032, 2.531, 7.163], [5.031, 5.038, 7.162], [2.509, 1.264, 7.896], [2.512, 3.78, 7.924], [5.025, 1.269, 8.063], [5.032, 3.788, 8.098], [1.347, 1.268, 8.883], [3.667, 1.266, 8.887], [1.344, 3.782, 8.927], [3.683, 3.788, 8.925], [1.658, 0.01, 9.737], [1.657, 2.521, 9.741], [3.364, 0.009, 9.741], [3.367, 2.527, 9.739], [5.029, 1.259, 10.709], [2.509, 2.499, 11.806], [2.508, 0.03, 11.807], [5.025, 3.775, 12.094], [5.029, 1.257, 13.298], [3.757, 3.776, 14.524], [1.267, 3.776, 14.519], [2.511, 1.258, 14.474], [5.029, 1.259, 15.787], [5.03, 3.777, 17.058], [2.51, 2.516, 17.06], [2.511, 0.003, 17.061], [5.029, 1.258, 18.33], [3.759, 3.775, 19.591], [1.269, 3.775, 19.592], [2.512, 1.257, 19.651]]}, "structure_relaxed_in_r2scan": {"lattice_angstrom": [[5.035, 0.0, 0.0], [0.0, 5.035, 0.0], [-0.003, 1.26, 33.413]], "species": ["Ti", "Au", "Ti", "Ti", "Ti", "C", "C", "C", "C", "C", "C", "C", "C", "C", "C", "C", "C", "C", "C", "C", "C", "C", "C", "C", "C", "C", "C", "C", "C", "C", "C", "C", "C", "C", "C", "C", "C", "C", "C", "C", "C", "C", "C", "C", "C", "C", "C", "C", "C", "C", "C", "C", "C", "C", "C", "C", "C", "C", "C", "C", "C", "C", "C", "C", "C", "C", "C", "C", "C", "C", "C", "C", "C", "C", "C", "C", "C", "C", "C", "C", "C", "C", "C", "C", "C", "C", "C", "C", "C", "C", "C", "C", "C", "Ti", "Ti", "Ti", "Au", "Ti", "Ti", "Ti", "Au", "Ti", "Au", "Ti", "Ti", "Ti", "Ti", "Ti", "Au"], "cartesian_positions_angstrom": [[5.035, 5.035, -12.504], [5.035, 2.517, -11.355], [2.517, 3.808, -10.981], [2.518, 1.225, -10.981], [5.036, 5.034, -9.896], [1.679, 3.788, -8.871], [3.355, 1.243, -8.87], [3.355, 3.791, -8.872], [1.681, 1.24, -8.872], [1.347, 2.512, -8.063], [3.688, 2.519, -8.061], [3.677, 5.034, -8.0], [1.361, -0.003, -7.999], [0.001, 2.52, -7.234], [5.037, -0.005, -7.186], [2.517, 2.516, -7.055], [2.521, -0.005, -7.014], [0.0, 3.768, -6.281], [5.037, 1.264, -6.288], [2.516, 3.767, -6.176], [2.518, 1.262, -6.183], [1.246, 1.263, -5.344], [3.79, 3.774, -5.337], [1.245, 3.772, -5.336], [3.791, 1.264, -5.342], [3.79, 5.038, -4.449], [1.245, 0.002, -4.451], [3.789, 2.517, -4.448], [1.246, 2.515, -4.448], [2.518, 2.518, -3.561], [2.518, 0.0, -3.561], [0.0, 2.518, -3.561], [0.0, 0.0, -3.561], [2.518, 3.777, -2.67], [2.518, 1.259, -2.67], [0.0, 3.777, -2.67], [0.0, 1.259, -2.67], [3.777, 1.259, -1.78], [3.777, 3.777, -1.78], [1.259, 1.259, -1.78], [1.259, 3.777, -1.78], [3.777, 2.518, -0.89], [3.777, 5.036, -0.89], [1.259, 2.518, -0.89], [1.259, 5.036, -0.89], [0.0, 0.0, 0.0], [0.0, 2.518, 0.0], [2.518, 0.0, 0.0], [2.518, 2.518, 0.0], [0.0, 1.259, 0.89], [0.0, 3.777, 0.89], [2.518, 1.259, 0.89], [2.518, 3.777, 0.89], [1.259, 3.777, 1.78], [1.259, 1.259, 1.78], [3.777, 3.777, 1.78], [3.777, 1.259, 1.78], [1.259, 0.0, 2.67], [1.259, 2.518, 2.67], [3.777, 0.0, 2.67], [3.777, 2.518, 2.67], [2.518, 2.518, 3.561], [2.518, 0.0, 3.561], [5.036, 2.518, 3.561], [5.036, 0.0, 3.561], [0.002, 3.775, 4.444], [-0.0, 1.258, 4.447], [2.521, 3.777, 4.454], [2.515, 1.26, 4.457], [3.794, 3.779, 5.339], [3.79, 1.26, 5.342], [1.246, 3.778, 5.338], [1.243, 1.259, 5.346], [3.791, 5.033, 6.233], [3.791, 2.523, 6.23], [1.245, 2.525, 6.232], [1.245, 5.03, 6.235], [2.518, 2.528, 7.069], [2.518, 5.031, 7.07], [5.035, 2.525, 7.177], [5.035, 5.026, 7.179], [2.519, 1.262, 7.903], [2.513, 3.779, 7.946], [5.036, 1.258, 8.081], [5.033, 3.776, 8.13], [1.362, 1.259, 8.889], [3.675, 1.259, 8.888], [1.344, 3.779, 8.953], [3.685, 3.776, 8.95], [1.681, 0.016, 9.761], [1.68, 2.504, 9.76], [3.355, 0.016, 9.76], [3.355, 2.501, 9.761], [5.035, 1.259, 10.788], [2.516, 2.485, 11.872], [2.516, 0.034, 11.872], [5.034, 3.777, 12.251], [5.033, 1.259, 13.397], [3.755, 3.777, 14.624], [1.274, 3.777, 14.623], [2.515, 1.26, 14.586], [5.032, 1.26, 15.904], [5.032, 3.777, 17.154], [2.514, 2.518, 17.155], [2.515, 0.001, 17.155], [5.032, 1.26, 18.404], [3.755, 3.777, 19.685], [1.274, 3.777, 19.685], [2.514, 1.259, 19.722]]}}], "notes_on_the_results": {"notes": ["the search could add or remove atoms at the chemical potentials given, as if from a reservoir, and the interface energy includes what that gained; had the two crystals been their only source, with pure elements left over, the same cells would give 2.79 J/m², or less if those elements reacted in turn"]}, "run_times": ["structure search with the learned potential PET-MAD (109 atoms): 858 s on 16 vCPUs (AMD EPYC).", "r²SCAN relaxation in our DFT code (109 atoms): 257 s on 16 vCPUs (AMD EPYC).", "r²SCAN single point in our DFT code (109 atoms): 200 s on 16 vCPUs (AMD EPYC)."]}